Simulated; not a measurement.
{"formula": "Li3Ga2", "space_group": "R-3m", "property": "electric field gradients and quadrupole couplings", "method": {"name": "r²SCAN", "program": "dft", "known_error": "In our tests on 74 crystals, 83 quadrupole couplings of various elements lay typically 10% from the measured ones, and within 25% four times in five, though small ones can be far off."}, "notes": ["The gradients are for atoms at rest. Vzz is the tensor's principal value of largest size. A coupling is the size of eQVzz/h, for the isotope's tabulated quadrupole moment Q (Stone, IAEA, INDC(NDS)-0833, 2021). A site's number counts its element's sites in the structure's order."], "caution": "Some of these results are doubtful; see the notes after them.", "values": {"sites": {"Li1": {"Vzz_1e21_V_per_m2": -0.07, "asymmetry": 0.0, "isotope": "7Li", "quadrupole_coupling_size_MHz": 0.067, "highest_NQR_line_MHz": 0.034}, "Li2": {"Vzz_1e21_V_per_m2": 0.0}, "Ga": {"Vzz_1e21_V_per_m2": 0.73, "asymmetry": 0.0, "Vzz_axis": "along c (towards a neighbouring Li)", "isotope": "69Ga", "quadrupole_coupling_size_MHz": 3.02, "highest_NQR_line_MHz": 1.51}}}, "structure": {"cell": {"a": 4.321, "c": 13.802}, "sites": [["Li", "3a", 0, 0, 0], ["Li", "6c", 0, 0, 0.4039], ["Ga", "6c", 0, 0, 0.199]], "relaxed_in": "r²SCAN", "starting_structure": "a measured one from the Crystallography Open Database"}, "ground_state": {"method": "r²SCAN", "program": "dft", "energy_above_hull_meV_per_atom": 0, "magnetic_order": "none"}, "notes_on_the_results": {"notes": ["At Ga, a coarser mesh of k-points changes the gradient by 21%.", "By Löwdin's projections, Ga's p orbital along the axis of Vzz holds 1.04 electrons, and the two across it 0.87 each on average. These counts move charge from anions to cations, so they compare only between sites with like neighbours, and to about 0.03 electron. In our tests an imbalance of under 0.2 electron followed the gradient poorly.", "At Li2, Vzz is under 0.005 in size, and is counted as zero.", "At Li1, a coarser mesh of k-points may change the gradient by up to a quarter, or by 0.04 × 10²¹ V/m² where it is small."]}, "run_times": {"this_property": ["r²SCAN single point with electric field gradients (5 atoms, 5,600 k-points): 7 s on 16 vCPUs (AMD EPYC).", "r²SCAN single point with electric field gradients (5 atoms, 2,700 k-points): 11 s on 4 vCPUs (AMD EPYC).", "r²SCAN single point (5 atoms, 1,600 k-points): 10 s on 4 vCPUs (AMD EPYC).", "Together these used 3.3 vCPU-minutes."]}}